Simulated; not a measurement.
{"subject": "Diffusion of one Au adatom on Ag(111)", "series": ["Adatoms on Ag(111), in which the adatom changes", "Au adatoms on metals' close-packed faces, in which the substrate's metal changes"], "substrate": "The cell has Ag₆₄ and one adatom, in 11.53 × 11.53 Å at 60°, and is 22.6 Å high. It was cut from the fcc crystal (a = 4.077 Å in r²SCAN+rVV10), with close-packed rows along x, and its lowest 32 atoms are held. The clean slab was relaxed in each semilocal method, also from one random shake, which found nothing lower by over 0.02 eV. No other reconstruction was tried, whatever the real face does.", "method": {"r²SCAN+rVV10": "Plane-wave PAW in the DFT code, with a cutoff of 450 eV (the middle of a smooth one), 3 × 3 k-points centred on Γ, Gaussian smearing of 0.15 eV extrapolated to zero, and a dipole correction. Sites and saddles were run without spin, unless a test of each found a lower magnetic state. Each site and saddle is converged to 0.03 eV/Å on DFT's own forces, and each saddle's DFT curvature along its path is negative or nearly zero, unless a doubt says otherwise. Forces had an SCF tolerance of 1e-6 eV an atom, which is looser than the default. Each energy had the default, and the program's search for lower electronic states.", "PBEsol": "Converged in the same way at its own lattice constant (-0.6%), with a cutoff of 420 eV. Its points began at r²SCAN+rVV10's, and it had no search of its own for other sites or paths.", "RPBE": "Converged in the same way at its own lattice constant (+3.3%), with a cutoff of 420 eV. Its points began at r²SCAN+rVV10's, and it had no search of its own for other sites or paths.", "search": "The learned potential PET-MAD-S v1.6.0, corrected to this case's 9 r²SCAN+rVV10 points, proposed the structures. From 6 unlike places it found 2 sites and traced 1 path between sites, and 4 exchanges with one surface atom, of which DFT followed the lowest if it came within about 0.6 eV of the hops. Every energy here is DFT's, but which sites a saddle joins, and the stability of each point in other directions, rest on that corrected potential. An exchange that DFT didn't follow can still end far below the adatom's lowest site.", "left_out": "The energies have no zero-point or thermal part, and no spin–orbit coupling. The cell is neutral, and the surface has no defects but those named."}, "known_errors": ["Against 87 measured barriers on flat faces, mostly of metals, r²SCAN+rVV10's median error is 26% (0.08 eV), more often too high than too low, which misses our mark of 20%. Between cases that share an adatom or a substrate and differ by over 0.1 eV, it has the right order in 169 of 186 pairs, with a mean error of 47% of the mean difference. The measurements have errors too, and those of different laboratories sometimes differ severalfold. On the 67 that all three have, the median errors are 25% in r²SCAN+rVV10, 26% in PBEsol and 19% in RPBE.", "Against 26 measured adsorption energies of metal atoms, nearly all on metals, r²SCAN+rVV10's median error is 26% (0.53 eV; always guessing the measured median gives 15%), and it binds too strongly in 21. That misses our mark of 10%.", "A harder search from other starts, begun on another potential, was made for 24 random cases of this sort. It changed none of 31 barriers by over 0.03 eV, and 2 more had a value in only one of the searches. Rearranged structures are only met by chance, and it met one over 0.1 eV below the usual search's lowest in 1 of those cases. In one its lowest site was 1.6 eV (20%) higher.", "In 15 random cases on flat metals, two more layers with a finer k-mesh and more vacuum changed barriers by a mean of 0.01 eV (2% of their mean size) and at most 0.03 eV, and adsorption energies by a mean of 0.04 eV (1% or less of their mean size) and at most 0.14 eV. In 1 case the larger cell gave no barrier. In one more the two cells' lowest sites were unlike structures, 2.8 eV apart.", "In 11 random cases on flat metals, a wider cell changed barriers by a mean of 0.01 eV (3% of their mean size) and at most 0.07 eV, and adsorption energies by a mean of 0.04 eV (1% of their mean size) and at most 0.11 eV. In one more the two cells' lowest sites were unlike structures, 1.1 eV apart."], "meanings": "An adsorption energy is from the clean slab and the free atom, and is negative where the atom binds. A barrier for hopping is the highest saddle on the lowest route that was found from the adatom's lowest site to a copy of it, less that site's energy. A structure counts as rearranged, and not as a site, if an atom of the slab has left its place, or if the adatom lies over 2 Å below where it would touch the slab from above (by covalent radii).", "energies_eV": {"barrier for hopping, in the easiest direction": {"r²SCAN+rVV10": 0.08, "PBEsol": 0.089, "RPBE": 0.078}, "adsorption energy": {"r²SCAN+rVV10": -3.099, "PBEsol": -2.984, "RPBE": -2.129}}, "agreement_between_methods": ["The barrier for hopping spans 0.011 eV among these 3 methods, or 13% of their mean size.", "The adsorption energy spans 0.970 eV among these 3 methods, or 35% of their mean size.", "They agree on the sign of each energy that more than one of them gives."], "rates_per_second": {"about": "At 25, 100, 250 and 400 °C, for crossing one copy of that saddle from the site that its barrier counts from, by transition-state theory with no tunnelling or recrossing. Every method takes r²SCAN+rVV10's prefactors, which treat the adatom alone, on a held slab, as a quantum harmonic oscillator. The prefactors haven't been checked against measurements, and an error of 0.1 eV in a barrier changes a rate 49-fold at 25 °C and 5.6-fold at 400 °C.", "hopping, in the easiest direction": {"prefactor": "1.2e12, 1.2e12, 1.2e12, 1.2e12 (from vibrations of 1.6, 1.6 and 3.2 THz at the site, and 2.1 and 3.2 THz across the saddle)", "note": "The barrier is under 3 kT from 100 °C in r²SCAN+rVV10, PBEsol and RPBE. The motion is then no longer by separate hops, and the rate is only a scale.", "r²SCAN+rVV10": "5.3e10, 9.9e10, 2.0e11, 3.0e11", "PBEsol": "3.7e10, 7.5e10, 1.7e11, 2.6e11", "RPBE": "5.7e10, 1.1e11, 2.1e11, 3.1e11", "fastest_over_slowest": "1.5, 1.4, 1.3, 1.2"}}, "routes_in_r²SCAN+rVV10": {"barrier for hopping, in the easiest direction": "Routes of this height span the whole plane. On the corrected potential one of them has 2 moves, of 1.7 and 1.7 Å, and advances by (2.9, 0.0) Å."}, "sites_and_saddles_in_r²SCAN+rVV10": {"lowest site": {"place": "an fcc hollow (above no atom of the second layer)", "nearest_neighbours_A": "3 Ag at 2.69", "height_over_the_clean_slab's_outermost_atom_A": 2.05, "most_displaced_atom_of_the_slab": "Ag, by 0.06 Å", "adatom's_Bader_charge_e": -0.31, "adatom's_Hirshfeld_moment_muB": 0.0, "change_in_the_work_function_eV": -0.01, "atoms_around_the_adatom_A": "Au 0.00 0.00 0.00; Ag -1.49 -0.86 -2.07; Ag 0.00 1.72 -2.07; Ag 1.50 -0.86 -2.06; Ag -2.88 1.67 -2.05; Ag 0.00 -3.33 -2.05; Ag 2.89 1.67 -2.05"}, "saddle of the hop": {"energy_over_the_lowest_site_eV": 0.08, "place": "a bridge", "nearest_neighbours_A": "2 Ag at 2.64, 1 Ag at 3.06, 1 Ag at 3.11", "height_over_the_clean_slab's_outermost_atom_A": 2.02, "most_displaced_atom_of_the_slab": "Ag, by 0.16 Å", "adatom's_Bader_charge_e": -0.32, "adatom's_Hirshfeld_moment_muB": 0.0, "change_in_the_work_function_eV": -0.01, "adatom's_rough_share_of_the_motion_along_the_path": 0.95, "atoms_around_the_adatom_A": "Au 0.00 0.00 0.00; Ag 0.81 1.35 -2.12; Ag -0.76 -1.38 -2.12; Ag -2.07 1.19 -1.92; Ag 2.12 -1.23 -1.92; Ag -0.70 3.76 -2.03; Ag -3.61 -1.28 -2.03; Ag 3.66 1.24 -2.04; Ag 0.75 -3.79 -2.04"}, "other site 1": {"energy_over_the_lowest_site_eV": 0.014, "place": "an hcp hollow (above an atom of the second layer)", "nearest_neighbours_A": "3 Ag at 2.70", "height_over_the_clean_slab's_outermost_atom_A": 2.07, "most_displaced_atom_of_the_slab": "Ag, by 0.05 Å", "adatom's_Bader_charge_e": -0.31, "adatom's_Hirshfeld_moment_muB": 0.0, "change_in_the_work_function_eV": -0.01, "atoms_around_the_adatom_A": "Au 0.00 0.00 0.00; Ag 0.00 -1.72 -2.08; Ag 1.49 0.86 -2.08; Ag -1.49 0.86 -2.08; Ag 0.00 3.34 -2.07; Ag -2.89 -1.67 -2.07; Ag 2.89 -1.67 -2.07"}}, "clean_surface": {"work_function_eV": {"r²SCAN+rVV10": 4.53, "PBEsol": 4.61, "RPBE": 4.25}, "top_layer's_d_band_centre_from_the_Fermi_level_eV": {"r²SCAN+rVV10": {"Ag": -4.45}}}, "free_atom": {"moment_muB": {"r²SCAN+rVV10": 1.0, "PBEsol": 1.0, "RPBE": 1.0}}, "run_times": ["r²SCAN+rVV10 relaxation of a bulk metal in the DFT code (1 atoms): 8 s on 8 vCPUs (AMD EPYC).", "r²SCAN+rVV10 relaxation of a clean slab (64 atoms): 305 s on 16 vCPUs (AMD EPYC).", "search for sites and paths on the learned potential PET-MAD-S v1.6.0 (65 atoms): 218 s on 8 vCPUs (AMD EPYC).", "r²SCAN+rVV10 single points that steer the search in the DFT code, 2 runs (65 atoms): 68 to 188 s each on 16 vCPUs (Intel Xeon, Intel Xeon 6975P-C).", "search for sites and paths on the learned potential PET-MAD-S v1.6.0, corrected to the DFT points so far, 2 runs (65 atoms): 174 to 381 s each on 8 vCPUs (AMD EPYC).", "r²SCAN+rVV10 points that settle a minimum, and its search for lower states, in the DFT code, 2 runs (65 atoms): 730 to 1,415 s each on 16 vCPUs (Intel Xeon).", "r²SCAN+rVV10 points that settle a saddle, and its search for lower states, in the DFT code (65 atoms): 518 s on 16 vCPUs (AMD EPYC).", "r²SCAN+rVV10 single point of a clean slab, with the search for lower states, in the DFT code (64 atoms): 282 s on 16 vCPUs (AMD EPYC).", "r²SCAN+rVV10 states of a free atom in the DFT code (1 atoms): 21 s on 8 vCPUs (AMD EPYC).", "r²SCAN+rVV10 single points for the adatom's vibrations in the DFT code, 2 runs (65 atoms): 264 to 369 s each on 16 vCPUs (AMD EPYC, Intel Xeon 6975P-C).", "PBEsol relaxation of a bulk metal in the DFT code (1 atoms): 8 s on 8 vCPUs (AMD EPYC).", "PBEsol relaxation of a clean slab, 2 runs (64 atoms): 17 to 150 s each on 16 vCPUs (AMD EPYC).", "PBEsol single point of a clean slab, with the search for lower states, in the DFT code (64 atoms): 175 s on 16 vCPUs (AMD EPYC).", "PBEsol states of a free atom in the DFT code (1 atoms): 10 s on 8 vCPUs (AMD EPYC).", "PBEsol points that settle a minimum, and its search for lower states, in the DFT code, 2 runs (65 atoms): 165 to 257 s each on 16 vCPUs (AMD EPYC, Intel Xeon).", "PBEsol points that settle a saddle, and its search for lower states, in the DFT code (65 atoms): 470 s on 16 vCPUs (Intel Xeon Platinum 8488C).", "RPBE relaxation of a bulk metal in the DFT code (1 atoms): 8 s on 8 vCPUs (AMD EPYC).", "RPBE relaxation of a clean slab, 2 runs (64 atoms): 17 to 169 s each on 16 vCPUs (AMD EPYC).", "RPBE single point of a clean slab, with the search for lower states, in the DFT code (64 atoms): 179 s on 16 vCPUs (AMD EPYC).", "RPBE states of a free atom in the DFT code (1 atoms): 9 s on 8 vCPUs (AMD EPYC).", "RPBE points that settle a minimum, and its search for lower states, in the DFT code, 2 runs (65 atoms): 301 to 340 s each on 16 vCPUs (Intel Xeon 6975P-C).", "RPBE points that settle a saddle, and its search for lower states, in the DFT code (65 atoms): 423 s on 16 vCPUs (Intel Xeon 6975P-C)."]}